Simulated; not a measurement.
{"formula": "CaAl2Si2", "space_group": "P-3m1", "property": "relaxed structure and formation energy", "method": {"name": "r²SCAN", "program": "dft", "known_error": "On alloys and other crystals with few anions or none in our tests, it missed measured formation enthalpies by 0.05 eV per atom and volumes by 1.5% on average."}, "notes": ["A learned potential took the relaxation's first steps, and DFT finished it. No distortion of lower symmetry was looked for, except any that an order of spins or orbitals brings, so the crystal may be unstable against one.", "The hull is built from a list of measured and predicted phases of these elements, in the same method. Most of those were relaxed by a learned potential and then loosely by DFT, which in a few left the potential's cell as it was.", "The states at the Fermi level are averaged over about 0.1 eV.", "The formation energy is relative to fcc Ca, fcc Al and diamond Si."], "structure": {"cell": {"a": 4.139, "c": 7.102}, "sites": [["Ca", "1a", 0, 0, 0], ["Al", "2d", "1/3", "2/3", 0.3712], ["Si", "2d", "1/3", "2/3", 0.7346]], "relaxed_in": "r²SCAN", "before_relaxation": {"source": "a measured one from the Crystallography Open Database", "space_group": "P-3m1", "cell": {"a": 4.13, "c": 7.145}, "sites": [["Ca", "1a", 0, 0, 0], ["Al", "2d", "1/3", "2/3", 0.37], ["Si", "2d", "1/3", "2/3", 0.73]]}}, "values": {"formation_energy_eV_per_atom": -0.356, "energy_above_hull_meV_per_atom": 0, "cohesive_energy_eV_per_atom": 4.08, "band_gap_eV": 0.0, "states_at_fermi_level_per_eV_per_atom": 0.09, "unenhanced_sommerfeld_coefficient_mJ_per_K2_per_mol_of_atoms": 0.21, "density_g_per_cm3": 2.37, "volume_Å3_per_atom": 21.07, "magnetic_order": "none", "dimensions_of_bonding": 3, "is_polar": false, "nearest_neighbours_Å": {"Al–Si": 2.5, "Ca–Si": 3.04}, "neighbours": {"Ca": "6 Si at 3.04 Å and 6 Al at 3.56 Å", "Al": "4 Si (3 at 2.50 and 1 at 2.58 Å), 3 Al at 3.01 Å and 3 Ca at 3.56 Å", "Si": "4 Al (3 at 2.50 and 1 at 2.58 Å) and 3 Ca at 3.04 Å"}, "lowest_mixture_of_other_formulas": [{"formula": "CaAlSi2", "space_group": "P-3m1", "share_of_atoms": 0.8, "formation_energy_eV_per_atom": -0.358, "structure_is_from": "Alexandria"}, {"formula": "Al", "share_of_atoms": 0.2}], "energy_above_that_mixture_meV_per_atom": -69}, "measured": ["Measured at an unlisted temperature: a = 4.130 Å and c = 7.145 Å (Ukrains'kii Fizichnii Zhurnal (Ukrainian Edition) 12, 447, 1967; COD 1529999). The relaxed volume is 0.2% smaller. In the measured cell, the relaxed fractional coordinates put every atom within 0.04 Å of its measured place.", "Measured: Sommerfeld coefficient 0.104 mJ/(K²·mol of atoms) (CaAl2Si2 type, relaxation calorimetry).", "Measured: band gap 0 eV (CaAl2Si2 type, a metal, no gap).", "Measured: volume 21.11 Å³/atom (diffraction)."], "notes_on_the_results": {"notes": ["Learned potentials relaxed some other structures of this formula and put them higher, and DFT didn't calculate them. The nearest are in space groups Pnma and I4/mmm, and are estimated to lie about 90 and 115 meV per atom higher.", "The relaxed crystal is itself among the listed phases, one from the Materials Project, and the Materials Project or the COD lists a sample in its space group.", "No moments survive from a start with parallel spins.", "It has no gap, as the valence and conduction bands overlap, by at least 0.31 eV."]}, "run_times": {"relaxation_and_ground_state": ["r²SCAN single point, 4 runs (5 atoms): from 1 s (375 k-points, light settings) to 5 s (375 k-points, spin-polarised, light settings) on 4 vCPUs (AMD EPYC), summing to 13 s.", "r²SCAN relaxation (5 atoms, 450 k-points, 4 steps): 16 s on 4 vCPUs (Intel Xeon).", "r²SCAN single point with band energies, 2 runs (5 atoms, 450 k-points): 3 s (bands at 21 k-points) and 9 s (bands at 258 k-points) on 4 vCPUs (AMD EPYC).", "r²SCAN single point with band energies (5 atoms, 450 k-points, bands at 824 k-points): 6 s on 16 vCPUs (AMD EPYC).", "Together these used 4.3 vCPU-minutes."]}}